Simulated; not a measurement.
{"formula": "Mn3B7O13Br", "space_group": "F-43c", "property": "Bader charges", "method": {"name": "r²SCAN+U (U = 1.7 eV on Mn), with Bader's analysis of the density", "program": "our DFT code", "known_error": "In our tests on over 100 crystals, our DFT code's and VASP's mean charges of an element differed by 0.01 e in the median, and by about 0.3 e at most, in perchlorates, where our DFT code's match a calculation with all the electrons."}, "notes": ["Sites are numbered by element in the order of the structure's list, and are given only where an element's atoms differ by 0.05 e or more.", "A Bader charge is not an oxidation state: in a salt it's usually smaller, and in an alloy it also counts how the atoms share the space.", "Our own script averages the atoms' charges, and gives any maximum of the density on a bond between two like atoms of a non-metal or metalloid to those atoms.", "The remaining notes are on the crystal's structure and ground state.", "A real form can lie above another if it is made at high pressure or temperature. DFT can also misrank two forms, as r²SCAN puts rutile above anatase, and hcp Co above bcc.", "In our tests on oxides of divalent Mn or Ni, the gap in r²SCAN with a U was mostly too narrow, by up to 1.8 eV.", "r²SCAN+U can choose the wrong magnetic order, or give one to a crystal that really has none."], "structure": {"cell": {"a": 12.272}, "sites": [["Mn", "24c", 0, 0.25, 0.25], ["B", "24d", 0.25, 0, 0], ["B", "32e", 0.0796, 0.0796, 0.0796], ["O", "8a", 0, 0, 0], ["O", "96h", 0.0219, 0.0943, 0.1799], ["Br", "8b", 0.25, 0.25, 0.25]], "relaxed_in": "r²SCAN+U (U = 1.7 eV on Mn)", "starting_structure": "a calculated one from the Materials Project"}, "values": {"mean_charges_e": {"Mn": 1.56, "B": 2.43, "O": -1.61, "Br": -0.75}, "charges_of_unlike_sites_e": {"O1": -1.54, "O2": -1.62}, "mean_basin_volumes_Å3": {"Mn": 11.4, "B": 1.2, "O": 12.0, "Br": 32.9}}, "ground_state": {"method": "r²SCAN+U", "program": "our DFT code", "energy_above_hull_meV_per_atom": 8, "magnetic_order": "antiferromagnetic"}, "notes_on_the_results": {"notes": ["The remaining notes are on the crystal's structure and ground state.", "The crystal lies 8 meV per atom above another structure of this formula, one from the Materials Project in space group Pca2_1."]}, "run_times": {"this_property": ["Our DFT code, r²SCAN+U single point with Bader charges (48 atoms, 5×5×5 k-mesh, spin-polarised): 1.8 min on 16 vCPUs (AMD EPYC)."]}}